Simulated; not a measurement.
{"formula": "Ca2CoIrO6", "space_group": "P2_1/c", "property": "band gap", "method": {"name": "HSE06, without phonons or spin–orbit coupling", "program": "dft", "known_error": "In our tests on 44 magnetic insulators of 3d metals, HSE06 missed the measured gap, mostly an edge of absorption, by 0.7 eV on average, and was usually too wide."}, "notes": ["Whether the gap is direct is judged in the zone of the magnetic cell, which is twice as large as the crystal's primitive cell and folds its bands.", "Spin–orbit coupling, which is left out, may change this gap.", "An atomic sphere holds only a third to three quarters of a 4d or 5d ion's spin.", "The remaining notes are on the crystal's structure and ground state.", "The magnetic orders were compared without spin–orbit coupling, which is strong on Ir, and can change which is lowest.", "r²SCAN+U can choose the wrong magnetic order, or give one to a crystal that really has none."], "caution": "Some of these results are doubtful; see the notes after them.", "values": {"band_gap_eV": 1.49, "gap_type": "indirect", "least_direct_gap_eV": 1.53, "band_gap_with_spin_orbit_eV": null, "sizes_of_the_largest_moments_within_atomic_spheres_μB": {"Co": 2.62, "Ir": 1.21, "O": 0.22}}, "structure": {"cell": {"a": 5.358, "b": 5.574, "c": 9.347, "beta": 124.7}, "sites": [["Ca", "4e", 0.2328, 0.0605, 0.7482], ["Co", "2a", 0, 0, 0], ["Ir", "2d", 0.5, 0, 0.5], ["O", "4e", 0.1616, 0.1919, 0.4542], ["O", "4e", 0.2612, 0.7111, 0.4482], ["O", "4e", 0.3517, 0.0298, 0.2575]], "relaxed_in": "r²SCAN+U (U = 2.3 eV on Co)", "starting_structure": "a calculated one from the Materials Project"}, "ground_state": {"method": "r²SCAN+U", "program": "dft", "energy_above_hull_meV_per_atom": 7, "band_gap_eV": 0.76, "band_gap_with_spin_orbit_eV": 0.6, "magnetic_order": "antiferromagnetic"}, "notes_on_the_results": {"notes": ["HSE06 can hold up moments and open a false gap in a compound of a 4d or 5d metal that is really a metal, as many ruthenates and molybdates are.", "HSE06 with spin–orbit coupling isn't set up here for magnets. The change that the coupling makes in r²SCAN+U would leave a gap of 1.32 eV, but what it does to this partly filled shell there needn't hold in HSE06.", "The remaining notes are on the crystal's structure and ground state.", "In its magnetic order, a distortion shifts atoms by up to 0.02 Å, which is averaged out in the structure that is given.", "The ground state's band edges weren't searched for again with spin–orbit coupling, so its gap with that may be too wide."]}, "run_times": {"this_property": ["HSE06 single point with band energies (40 atoms, 16 k-points, bands at 2 k-points, spin-polarised): 2.8 min on 32 vCPUs (AMD EPYC)."]}}